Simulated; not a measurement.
{"material": "amorphous B₆₃Si₃₇ at 2.404 g/cm³", "family": "covalent amorphous films", "design": {"base": "Si", "second": "B", "second_percent": 63, "third": null, "third_percent": 0, "fourth": null, "fourth_percent": 0, "packing": 101}, "nominal_atomic_percent": {"B": 63.0, "Si": 37.0}, "method": "One cell of this glass, which learned potentials quenched from the melt and DFT then relaxed. One cell's values scatter about the glass's. Springs hindered gas molecules from forming while it was hot, and where there is Si they also hinder any O from bonding to C or H. The density is an input. So fast a quench leaves far more dangling bonds than a real film has, and the composition may really crystallise or unmix. VASP then calculated the cells in r²SCAN+rVV10 at one k-point, without spin. A cell counts as relaxed if no force is over 0.15 eV/Å. A learned potential proposes how the ions follow a strain or a field, and directions in which it slides are pinned. That can leave one cell's modulus a fifth too high. The moduli are Voigt's averages, an upper bound. Neighbours are counted within 0.4 Å of the sum of their covalent radii but not across four-membered rings, and their means are over the atoms other than hydrogen. The mean bond length averages each kind of bond's median, and leaves out bonds to hydrogen. The formation energy is from the elements' crystals and molecules, whose runs had their own cutoff and k-meshes, with no correction. The electrons' responses are plain r²SCAN's. The spectrum is of independent electrons on a finer mesh, with the empty bands raised by HSE06's shift. The index is at 633 nm, from ε∞ in a finite field, with that spectrum's dispersion. A defect's absorption can pull a cell's index below √ε∞.", "check_against_measurements": {"summary": "Against measurements on deposited films, at their measured densities, this method's mean error, and its root-mean-square error in a change, were: Young's modulus 15% high and 31% (9 cases, and 4 with no value); index 31% high and 76% (10 cases, and 7 with no value); dielectric constant κ 4% low and 23% (13 cases, and 1 with no value). Over amorphous materials of all sorts, they were 1% high and 2% for 50 bond lengths, and 1% high and 13% for 53 coordination numbers. The index did no better than predicting no change. No formation energy or thermal conductivity was compared.", "properties": {"Young's modulus": {"bar": "missed, with an error in a change of 31%, against a bar of 22% and 143% for predicting no change", "least_change_taken_as_resolved": "37%"}, "dielectric constant κ": {"bar": "missed, with an error in a change of 23%, against a bar of 15% and 40% for predicting no change", "least_change_taken_as_resolved": "27%"}, "mean bond length": {"bar": "missed, with an error in a change of 2.7% among films, against a bar of 2% and 22% for predicting no change", "least_change_taken_as_resolved": "4%"}, "mean coordination number": {"bar": "missed, with an error in a change of 13% (15% among films), against a bar of 10% and 69% for predicting no change", "least_change_taken_as_resolved": "17%"}}, "failed": {"refractive index": "an error in a change of 76%, against a bar of 3.5% and 18% for predicting no change"}}, "atoms_in_the_cell": {"B": 62, "Si": 36}, "density_g_per_cm3": 2.404, "youngs_modulus_gpa": 203.246, "mean_coordination": 5.061, "mean_bond_length_angstrom": 1.97, "formation_energy_ev_per_atom": 0.309, "pressure_gpa": -4.101, "bulk_modulus_gpa": 118.488, "shear_modulus_gpa": 83.702, "hse06_gap_between_levels_at_gamma_ev": 0.258, "failures": ["It gave no response to a field. Its gap in r²SCAN is under 0.25 eV, which is too narrow for a finite field."], "structure_from_the_learned_potential": {"cubic_cell_side_angstrom": 10.511, "positions_angstrom": {"B": [[10.163, 8.817, 8.051], [6.519, 10.016, 5.288], [1.965, 0.764, 8.638], [4.368, 0.031, 1.998], [9.854, 5.604, 6.519], [9.976, 9.632, 9.88], [8.096, 0.379, 7.715], [7.177, 0.863, 6.288], [0.594, 8.187, 5.392], [7.301, 5.971, 8.798], [6.602, 8.461, 4.659], [6.588, 6.427, 10.288], [0.487, 5.757, 7.828], [10.355, 5.327, 4.884], [9.878, 0.939, 9.88], [3.071, 6.038, 6.509], [9.016, 1.153, 6.481], [1.249, 1.328, 5.388], [4.242, 9.015, 2.939], [1.701, 7.481, 4.199], [1.375, 1.11, 1.855], [6.934, 9.73, 7.067], [2.249, 7.626, 6.094], [2.3, 4.647, 5.59], [2.766, 6.227, 4.798], [0.331, 10.506, 8.667], [2.644, 6.613, 1.007], [3.992, 2.044, 6.059], [7.599, 6.429, 1.176], [0.504, 1.751, 8.775], [1.542, 9.884, 1.529], [6.841, 6.293, 7.17], [6.445, 4.744, 9.69], [8.337, 6.905, 9.953], [8.904, 8.418, 9.215], [4.46, 4.234, 1.425], [6.025, 0.427, 1.405], [6.42, 1.538, 0.156], [2.892, 0.434, 1.18], [2.892, 3.47, 1.562], [2.023, 4.991, 7.454], [8.425, 9.16, 7.754], [5.357, 7.866, 3.676], [1.986, 6.746, 7.764], [0.613, 4.451, 6.499], [9.691, 10.265, 7.256], [3.094, 1.022, 9.997], [9.73, 7.11, 5.669], [2.31, 2.065, 0.759], [5.337, 9.195, 1.418], [4.019, 5.854, 1.617], [1.961, 2.293, 9.562], [0.453, 7.534, 7.107], [0.04, 7.051, 4.129], [5.346, 1.302, 2.813], [4.956, 9.107, 4.823], [6.995, 9.527, 1.348], [1.295, 5.752, 3.944], [3.358, 3.322, 5.074], [2.864, 1.651, 4.855], [0.516, 2.131, 0.214], [3.075, 4.91, 0.526]], "Si": [[2.818, 7.478, 9.637], [9.391, 8.197, 2.878], [5.093, 3.891, 8.483], [10.193, 0.104, 1.255], [8.069, 4.744, 6.773], [7.401, 3.089, 5.032], [2.829, 4.037, 9.074], [0.051, 10.214, 5.354], [1.49, 4.975, 2.007], [8.003, 1.481, 9.433], [2.694, 0.629, 6.753], [8.594, 8.605, 0.657], [5.29, 9.374, 8.182], [7.071, 7.876, 2.559], [0.101, 2.441, 6.796], [7.772, 7.715, 6.127], [7.029, 0.97, 3.915], [6.268, 3.491, 0.776], [4.201, 0.343, 4.12], [0.402, 1.778, 3.584], [4.126, 2.918, 3.116], [9.118, 0.061, 3.382], [5.303, 4.243, 4.78], [8.197, 4.52, 1.822], [9.343, 3.865, 3.841], [5.051, 5.547, 6.788], [3.673, 9.028, 6.418], [2.037, 9.65, 10.029], [5.187, 7.979, 10.156], [10.216, 3.988, 0.721], [2.393, 8.279, 2.476], [5.004, 0.997, 9.379], [4.472, 6.105, 3.604], [5.578, 1.942, 7.15], [9.759, 5.474, 9.432], [8.087, 3.809, 8.901]]}}, "structure_relaxed_by_dft": {"cubic_cell_side_angstrom": 10.511, "positions_angstrom": {"B": [[10.176, 8.857, 8.05], [6.429, 10.143, 5.171], [1.979, 0.746, 8.65], [4.418, 0.034, 2.021], [9.801, 5.527, 6.491], [9.851, 9.672, 9.893], [8.067, 0.403, 7.698], [7.134, 0.946, 6.297], [0.615, 8.147, 5.404], [7.181, 5.982, 8.776], [6.66, 8.529, 4.727], [6.535, 6.408, 10.305], [0.465, 5.749, 7.803], [10.352, 5.299, 4.883], [9.887, 0.944, 9.922], [3.077, 6.022, 6.512], [8.97, 1.277, 6.548], [1.239, 1.315, 5.406], [4.322, 8.976, 2.978], [1.716, 7.451, 4.203], [1.4, 1.11, 1.852], [6.907, 9.763, 7.008], [2.262, 7.594, 6.091], [2.296, 4.659, 5.556], [2.801, 6.197, 4.783], [0.335, 10.498, 8.704], [2.634, 6.676, 1.057], [3.984, 2.017, 6.084], [7.587, 6.483, 1.163], [0.513, 1.737, 8.787], [1.62, 9.878, 1.563], [6.832, 6.288, 7.145], [6.405, 4.721, 9.669], [8.307, 6.884, 9.941], [8.853, 8.464, 9.226], [4.471, 4.24, 1.341], [6.095, 0.457, 1.438], [6.453, 1.562, 0.173], [2.946, 0.431, 1.185], [2.922, 3.516, 1.528], [2.008, 4.973, 7.416], [8.423, 9.174, 7.697], [5.418, 7.773, 3.839], [1.957, 6.735, 7.752], [0.59, 4.443, 6.484], [9.657, 10.29, 7.191], [3.123, 1.017, 9.994], [9.752, 7.102, 5.719], [2.338, 2.067, 0.781], [5.402, 9.199, 1.408], [4.053, 5.859, 1.615], [1.979, 2.297, 9.579], [0.501, 7.585, 7.119], [0.053, 7.002, 4.145], [5.32, 1.365, 2.742], [4.961, 9.088, 4.825], [7.095, 9.635, 1.418], [1.326, 5.701, 3.974], [3.367, 3.304, 5.034], [2.883, 1.626, 4.884], [0.537, 2.133, 0.267], [3.082, 4.96, 0.501]], "Si": [[2.786, 7.462, 9.639], [9.347, 8.196, 2.904], [5.055, 3.887, 8.475], [10.247, 10.458, 1.276], [7.999, 4.7, 6.746], [7.433, 3.016, 5.05], [2.797, 4.057, 9.067], [0.089, 10.158, 5.328], [1.501, 5.019, 2.002], [8.024, 1.481, 9.446], [2.63, 0.556, 6.724], [8.587, 8.498, 0.693], [5.268, 9.39, 8.135], [6.901, 7.903, 2.485], [0.128, 2.463, 6.808], [7.791, 7.717, 6.18], [7.016, 0.963, 3.754], [6.296, 3.511, 0.774], [4.325, 0.323, 4.137], [0.418, 1.811, 3.603], [4.053, 2.935, 3.088], [9.145, 0.119, 3.344], [5.31, 4.17, 4.786], [8.175, 4.574, 1.825], [9.3, 3.864, 3.826], [5.061, 5.529, 6.742], [3.66, 9.005, 6.391], [2.081, 9.659, 10.045], [5.118, 7.998, 10.165], [10.236, 4.025, 0.751], [2.453, 8.253, 2.498], [5.024, 1.039, 9.439], [4.51, 6.048, 3.598], [5.542, 1.933, 7.216], [9.745, 5.423, 9.42], [8.065, 3.811, 8.872]]}}, "run_times": ["melt and quenches on learned NEPs in LAMMPS, and an anneal on PET-MAD-S 1.6, 6 runs (98 to 102 atoms): 5,858 to 9,469 s each on 4 vCPUs (AMD EPYC).", "r²SCAN+rVV10 relaxation in VASP, 6 runs (98 to 102 atoms): 358 to 860 s each on 16 vCPUs (AMD EPYC, Intel Xeon).", "r²SCAN response to a field in VASP, 2 runs (98 to 99 atoms): 549 to 1,470 s each on 16 vCPUs (AMD EPYC, Intel Xeon).", "r²SCAN+rVV10 force constants in VASP, 2 runs (98 to 99 atoms): 445 to 570 s each on 16 vCPUs (AMD EPYC).", "r²SCAN+rVV10 elastic constants in VASP, 6 runs (98 to 102 atoms): 539 to 2,158 s each on 16 vCPUs (AMD EPYC, Intel Xeon).", "HSE06 levels in VASP, 4 runs (98 to 102 atoms): 39 to 63 s each on 16 vCPUs (AMD EPYC, Intel Xeon).", "r²SCAN optical spectrum in VASP, 4 runs (98 to 102 atoms): 217 to 292 s each on 16 vCPUs (AMD EPYC, Intel Xeon).", "r²SCAN response to a field in VASP, with no result, 2 runs: 24 to 44 s each on 16 vCPUs (AMD EPYC, Intel Xeon)."]}